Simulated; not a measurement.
{"formula": "CoRh5Pt6", "space_group": "Immm", "property": "magnetic ground state among collinear orders", "method": {"name": "r²SCAN", "program": "dft", "known_error": "On metals of V to Ni other than oxides and halides in our tests, it told rightly whether a magnet has a net moment or is an antiferromagnet in 82 of 96, made strong magnets' net moments 14% too large on average, and gave moments to 13 of 22 that have no magnetic order. Its competing phases and elements may have used any of our builds. Put on one zero, their energies agreed within 0.13 meV per atom in nine of ten, but about one magnetic run in fifty ended in another state."}, "notes": ["The moments are spins alone, and a site's is that within a sphere whose radius is about 0.4 of its atom's shortest bond.", "A label such as Rh1 counts that element's sites, in the structure's order.", "The values with spin–orbit coupling rest on a further run, with no atom moved and the spins started along c. All the others leave it out.", "The polarisation is averaged over about 0.1 eV.", "Moments that are too large can reverse the polarisation's sign, as they do in iron.", "r²SCAN puts the magnetic metals Cr, Fe and Co too low in energy beside many of their compounds, so one that has been made can seem unstable, most of all where that element is among its competing phases.", "In our tests r²SCAN made most magnetic metals' net moments too large, a few by over half. A weak moment can be several times too large, and even a large one may not be real.", "The magnetic orders were compared without spin–orbit coupling, which is strong on Rh, and can change which is lowest."], "caution": "Some of these results are doubtful; see the notes after them.", "values": {"magnetic_order": "ferromagnetic", "kind_of_order_is_decided_in_this_method": true, "net_moment_μB_per_formula_unit": 7.28, "magnetisation_T": 0.49, "site_moments_μB": {"Co": 2.31, "Rh1": 0.74, "Rh2": 0.53, "Rh3": 0.7, "Pt1": 0.37, "Pt2": 0.33}, "spin_polarisation_at_fermi_level_percent": 4, "with_spin_orbit": {"sizes_of_spin_moments_μB": {"Co": 2.28, "Rh": {"from": 0.43, "to": 0.57}, "Pt": 0.28}, "net_spin_moment_μB_per_formula_unit": 6.29}, "without_it_on_the_same_k_points": {"sizes_of_spin_moments_μB": {"Co": 2.31, "Rh": {"from": 0.51, "to": 0.69}, "Pt": 0.33}, "net_spin_moment_μB_per_formula_unit": 7.09}, "list_of_orders": [{"order": "parallel spins", "energy_meV_per_magnetic_atom": 0}, {"order": "spins opposed in none of the Co–Co pairs at 3.85 Å and 1/4 at 7.22 Å", "energy_meV_per_magnetic_atom": 37}, {"order": "spins opposed in none of the Co–Co pairs at 3.85 Å and half at 7.22 Å", "energy_meV_per_magnetic_atom": 70}, {"order": "spins opposed in none of the Co–Co pairs at 3.85 Å and all at 7.22 Å", "energy_meV_per_magnetic_atom": 70}, {"order": "spins opposed in all of the Co–Co pairs at 3.85 Å and half at 7.22 Å", "energy_meV_per_magnetic_atom": 108}]}, "structure": {"cell": {"a": 3.85, "b": 7.765, "c": 11.558}, "sites": [["Co", "2a", 0, 0, 0], ["Rh", "2d", 0.5, 0, 0.5], ["Rh", "4i", 0, 0, 0.3362], ["Rh", "4j", 0.5, 0, 0.1645], ["Pt", "4h", 0, 0.2562, 0.5], ["Pt", "8l", 0, 0.2469, 0.1661]], "relaxed_in": "r²SCAN", "starting_structure": "a calculated one from the Alexandria database"}, "ground_state": {"method": "r²SCAN", "program": "dft", "energy_above_hull_meV_per_atom": 18}, "notes_on_the_results": {"notes": ["By their coarse meshes of k-points, the list's energies can be several meV off.", "This is the lowest state found from seven collinear starts. The list's distances and energies, per Co, are from rougher runs with fewer k-points, on the structure relaxed from parallel spins. With the two compared states relaxed and with the full k-points, the best other state of short period (spins opposed in none of the pairs at 3.85 Å and all at 7.22 Å) lies 43 meV per Co higher. An order that turns over less often, as with two layers up and two down, or unevenly, as with one spin in four, lies closer to parallel spins, at +24 meV per Co with the full k-points, but isn't counted as the best other state. The list leaves out the state without moments, which lies at +949."]}}